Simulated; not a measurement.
{"formula": "YHf3F15", "space_group": "P-1", "property": "relaxed structure and formation energy", "method": {"name": "r²SCAN", "program": "dft", "known_error": "On oxides and halides in our tests, it missed measured formation enthalpies by 0.07 eV per atom and volumes by 1% on average. Its competing phases and elements may have used any of our builds. Put on one zero, their energies agreed within 0.13 meV per atom in nine of ten, but about one magnetic run in fifty ended in another state."}, "notes": ["A learned potential took the relaxation's first steps, and DFT finished it. No distortion of lower symmetry was looked for, except any that an order of spins or orbitals brings, so the crystal may be unstable against one.", "The values with spin–orbit coupling rest on a further run, with no atom moved. All the others leave it out.", "The hull is built from a list of measured and predicted phases of these elements, in the same method. Most of those were relaxed by a learned potential and then loosely by DFT, which in a few left the potential's cell as it was.", "In our tests the cohesive energies of 22 transition metals missed by 0.4 eV per atom on average, and a compound carries its elements' errors in proportion.", "A label such as Y1 counts that element's sites, in the structure's order.", "The formation energy is relative to hcp Y (ferromagnetic in r²SCAN, unlike the real metal; the moments lower that metal by about 40 meV per Y atom), hcp Hf and F₂ molecules.", "Our list of phases has no other structure of this formula, so none was compared.", "The gap of a halide in r²SCAN is typically 25 to 35% too narrow, by our tests."], "values": {"formation_energy_eV_per_atom": -4.163, "energy_above_hull_meV_per_atom": 0, "cohesive_energy_eV_per_atom": 6.08, "band_gap_eV": 7.35, "gap_is_direct": true, "least_direct_gap_eV": 7.35, "density_g_per_cm3": 6.1, "volume_Å3_per_atom": 13.02, "magnetic_order": "none", "formation_energy_with_spin_orbit_eV_per_atom": -4.16, "band_gap_with_spin_orbit_eV": 7.31, "least_direct_gap_with_spin_orbit_eV": 7.31, "dimensions_of_bonding": 3, "is_polar": false, "nearest_neighbours_Å": {"Hf–F": 1.98, "Y–F": 2.22}, "neighbours": {"Y1 and Y2": "8 F at 2.22 to 2.32 Å [YF₈ triangular dodecahedron]", "Hf1, Hf3, Hf5 and Hf6": "8 F at 2.00 to 2.28 Å [HfF₈ triangular dodecahedron]", "Hf2 and Hf4": "6 F at 1.98 to 2.03 Å [HfF₆ octahedron]", "F1, F2, F8, F10, F12, F14, F20, F21, F24, F28 and F30": "2 Hf at 2.01 to 2.26 Å (151 to 176° apart)", "F3": "2 Hf at 2.10 and 2.14 Å (178° apart)", "F4, F5, F6, F7, F9, F11, F13, F15, F16, F17, F19, F22, F23, F25, F26 and F27": "1 Hf at 1.98 to 2.04 Å and 1 Y at 2.22 to 2.32 Å", "F18 and F29": "2 Hf (1 at 2.00 to 2.01 and 1 at 2.25 to 2.28 Å) (151° apart)"}, "lowest_mixture_of_other_formulas": [{"formula": "HfF4", "space_group": "P4_2/m", "share_of_atoms": 0.789, "formation_energy_eV_per_atom": -4.076, "structure_is_by_analogy": true}, {"formula": "YF3", "space_group": "Pnma", "share_of_atoms": 0.21, "formation_energy_eV_per_atom": -4.486, "structure_is_from": "the Materials Project"}], "energy_above_that_mixture_meV_per_atom": -1}, "structure": {"cell": {"a": 8.049, "b": 8.051, "c": 16.115, "alpha": 100.04, "beta": 100.15, "gamma": 100.01}, "sites": [["Y", "2i", 0.1761, 0.3233, 0.3743], ["Y", "2i", 0.3187, 0.7515, 0.088], ["Hf", "2i", 0.1802, 0.3246, 0.8737], ["Hf", "2i", 0.2453, 0.2508, 0.1229], ["Hf", "2i", 0.2462, 0.8241, 0.3392], ["Hf", "2i", 0.2536, 0.2519, 0.6254], ["Hf", "2i", 0.2552, 0.8234, 0.8373], ["Hf", "2i", 0.325, 0.7528, 0.5875], ["F", "2i", 0.0038, 0.7772, 0.3895], ["F", "2i", 0.0122, 0.773, 0.889], ["F", "2i", 0.0287, 0.7478, 0.2327], ["F", "2i", 0.0352, 0.6804, 0.0773], ["F", "2i", 0.0497, 0.7571, 0.7368], ["F", "2i", 0.0657, 0.6897, 0.5743], ["F", "2i", 0.1475, 0.0372, 0.3388], ["F", "2i", 0.1562, 0.0537, 0.8433], ["F", "2i", 0.18, 0.5651, 0.3232], ["F", "2i", 0.1905, 0.5525, 0.8235], ["F", "2i", 0.2089, 0.9962, 0.1075], ["F", "2i", 0.2281, 0.2246, 0.995], ["F", "2i", 0.2263, 0.2158, 0.4988], ["F", "2i", 0.23, 0.9952, 0.615], ["F", "2i", 0.2481, 0.5316, 0.9754], ["F", "2i", 0.2543, 0.5468, 0.4855], ["F", "2i", 0.2713, 0.5051, 0.1409], ["F", "2i", 0.2738, 0.5062, 0.6391], ["F", "2i", 0.2785, 0.2724, 0.2496], ["F", "2i", 0.2805, 0.2755, 0.7538], ["F", "2i", 0.312, 0.8512, 0.474], ["F", "2i", 0.3199, 0.8564, 0.9669], ["F", "2i", 0.3426, 0.8259, 0.2328], ["F", "2i", 0.3524, 0.8108, 0.7211], ["F", "2i", 0.439, 0.3504, 0.9064], ["F", "2i", 0.4586, 0.0257, 0.865], ["F", "2i", 0.4611, 0.3481, 0.4077], ["F", "2i", 0.4626, 0.0358, 0.3808], ["F", "2i", 0.4901, 0.7225, 0.3638], ["F", "2i", 0.4952, 0.7219, 0.8606]], "relaxed_in": "r²SCAN", "before_relaxation": {"source": "a guess, made by putting other elements into another crystal's structure, and relaxing or resizing it with learned potentials", "space_group": "P-1", "cell": {"a": 8.055, "b": 8.055, "c": 16.124, "alpha": 100.08, "beta": 100.19, "gamma": 100.07}, "sites": [["Y", "2i", 0.1766, 0.3235, 0.3744], ["Y", "2i", 0.3198, 0.7515, 0.0882], ["Hf", "2i", 0.1791, 0.3239, 0.8738], ["Hf", "2i", 0.2461, 0.2509, 0.1228], ["Hf", "2i", 0.2468, 0.8244, 0.3394], ["Hf", "2i", 0.2533, 0.2525, 0.6254], ["Hf", "2i", 0.254, 0.8228, 0.8374], ["Hf", "2i", 0.3248, 0.7525, 0.5879], ["F", "2i", 0.0046, 0.7778, 0.3904], ["F", "2i", 0.0125, 0.7747, 0.8894], ["F", "2i", 0.0305, 0.7479, 0.2328], ["F", "2i", 0.0364, 0.6817, 0.0773], ["F", "2i", 0.0495, 0.7564, 0.7361], ["F", "2i", 0.0653, 0.6886, 0.5742], ["F", "2i", 0.1473, 0.0373, 0.3388], ["F", "2i", 0.1543, 0.0526, 0.8419], ["F", "2i", 0.1792, 0.5655, 0.3243], ["F", "2i", 0.1878, 0.5514, 0.823], ["F", "2i", 0.2117, 0.9966, 0.1086], ["F", "2i", 0.2262, 0.2219, 0.9943], ["F", "2i", 0.2266, 0.2163, 0.4987], ["F", "2i", 0.2293, 0.9954, 0.6146], ["F", "2i", 0.2466, 0.5318, 0.9749], ["F", "2i", 0.255, 0.5467, 0.4859], ["F", "2i", 0.2712, 0.5051, 0.14], ["F", "2i", 0.2751, 0.5079, 0.6408], ["F", "2i", 0.2779, 0.2763, 0.2497], ["F", "2i", 0.2801, 0.2756, 0.7538], ["F", "2i", 0.3136, 0.8517, 0.4745], ["F", "2i", 0.32, 0.8557, 0.9671], ["F", "2i", 0.3442, 0.825, 0.233], ["F", "2i", 0.3529, 0.8135, 0.7217], ["F", "2i", 0.4383, 0.3502, 0.9069], ["F", "2i", 0.4569, 0.0262, 0.8657], ["F", "2i", 0.461, 0.3482, 0.4074], ["F", "2i", 0.462, 0.0364, 0.3805], ["F", "2i", 0.49, 0.722, 0.3643], ["F", "2i", 0.4935, 0.7203, 0.86]]}}, "notes_on_the_results": {"notes": ["Through its 8 F, each Y shares corners with 8 Hf. Through their 8 F, Hf1, Hf3, Hf5 and Hf6 each share corners with 3 Y and 5 Hf. Through its 6 F, Hf2 shares corners with 3 Y and 3 Hf (Hf–F–Hf 151 to 152°). Through its 6 F, Hf4 shares corners with 1 Y and 5 Hf (Hf–F–Hf 151 to 152°).", "The HfF₄ in the mixture lies 6 meV per atom below a measured form, which is in space group C2/c (COD 1539700).", "The relaxed crystal is itself among the listed phases, one built by analogy with a form of YZr₃F₁₅.", "No moments survive from a start with parallel spins.", "The band gap is direct, at Γ. The conduction bands are as low at the zone-boundary point k = (0.5, 0, 0), to within 0.01 eV. Here k is in the reciprocal axes of the conventional cell."]}, "run_times": {"relaxation_and_ground_state": ["The learned potential PET-MAD, first guess at the structure, which DFT may not use (76 atoms): 37 s on 4 vCPUs (AMD EPYC).", "r²SCAN single point, 3 runs (76 atoms): from 19 s (9 k-points) to 57 s (40 k-points) on 16 vCPUs (Intel Xeon), summing to 2.1 min.", "r²SCAN relaxation (76 atoms, 12 k-points, 5 steps): 57 s on 16 vCPUs (Intel Xeon).", "r²SCAN single point with band energies, 2 runs (76 atoms, 12 k-points): 75 s (bands at 37 k-points) and 1.9 min (bands at 52 k-points) on 16 vCPUs (Intel Xeon).", "r²SCAN+SOC single point with band energies (76 atoms, 9 k-points, bands at 9 k-points): 1.9 min on 16 vCPUs (Intel Xeon).", "Together these used 2.2 vCPU-hours."]}}